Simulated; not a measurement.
{"formula": "NaPbP3O9", "space_group": "P-1", "property": "relaxed structure and formation energy", "method": {"name": "r²SCAN", "program": "dft", "known_error": "On oxides and halides in our tests, it missed measured formation enthalpies by 0.07 eV per atom and volumes by 1% on average. Its competing phases and elements may have used any of our builds. Put on one zero, their energies agreed within 0.13 meV per atom in nine of ten, but about one magnetic run in fifty ended in another state."}, "notes": ["A learned potential took the relaxation's first steps, and DFT finished it. No distortion of lower symmetry was looked for, except any that an order of spins or orbitals brings, so the crystal may be unstable against one.", "The values with spin–orbit coupling rest on a further run, with no atom moved. All the others leave it out. In our tests on four compounds of Pb, formation energies lay 0.12 eV per atom below measured enthalpies on average without the coupling, and 0.03 below with it.", "The hull is built from a list of measured and predicted phases of these elements, in the same method. Most of those were relaxed by a learned potential and then loosely by DFT, which in a few left the potential's cell as it was.", "Without spin–orbit coupling, which lowers free atoms of Tl, Pb, Bi and Po, the cohesive energy is too high.", "A label such as P1 counts that element's sites, in the structure's order.", "The formation energy is relative to bcc Na, fcc Pb, black P (measured enthalpies usually start from red P or else from white P, which lies higher) and O₂ molecules.", "The gap in r²SCAN is typically 20 to 30% too narrow, by our tests.", "With spin–orbit coupling a gap in r²SCAN is usually too narrow, so it needn't be nearer the real one than the gap without."], "structure": {"cell": {"a": 6.812, "b": 7.197, "c": 7.795, "alpha": 84.21, "beta": 80.18, "gamma": 84.03}, "sites": [["Na", "2i", 0.0356, 0.1247, 0.1542], ["Pb", "2i", 0.485, 0.7649, 0.853], ["P", "2i", 0.1023, 0.6136, 0.2228], ["P", "2i", 0.2963, 0.8296, 0.4439], ["P", "2i", 0.3303, 0.2856, 0.7713], ["O", "2i", 0.132, 0.3579, 0.6963], ["O", "2i", 0.1465, 0.7592, 0.0733], ["O", "2i", 0.1553, 0.4118, 0.1977], ["O", "2i", 0.1942, 0.6594, 0.3884], ["O", "2i", 0.2445, 0.8313, 0.6373], ["O", "2i", 0.2606, 0.0031, 0.3289], ["O", "2i", 0.3024, 0.1129, 0.8947], ["O", "2i", 0.4176, 0.4373, 0.8439], ["O", "2i", 0.4678, 0.24, 0.5896]], "relaxed_in": "r²SCAN", "before_relaxation": {"source": "a guess, made by putting other elements into another crystal's structure, and relaxing or resizing it with learned potentials", "space_group": "P-1", "cell": {"a": 6.848, "b": 7.218, "c": 7.816, "alpha": 84.16, "beta": 80.29, "gamma": 83.13}, "sites": [["Na", "2i", 0.0341, 0.1326, 0.1564], ["Pb", "2i", 0.4874, 0.7649, 0.8532], ["P", "2i", 0.1028, 0.6188, 0.2203], ["P", "2i", 0.2958, 0.8335, 0.4414], ["P", "2i", 0.3316, 0.2841, 0.773], ["O", "2i", 0.1308, 0.3508, 0.6993], ["O", "2i", 0.1464, 0.7628, 0.0709], ["O", "2i", 0.1565, 0.4167, 0.1961], ["O", "2i", 0.1961, 0.6638, 0.3848], ["O", "2i", 0.2442, 0.835, 0.6344], ["O", "2i", 0.2592, 0.0074, 0.3269], ["O", "2i", 0.3108, 0.1132, 0.8987], ["O", "2i", 0.4144, 0.4378, 0.8437], ["O", "2i", 0.4682, 0.2371, 0.592]]}}, "values": {"formation_energy_eV_per_atom": -2.271, "energy_above_hull_meV_per_atom": 0, "cohesive_energy_eV_per_atom": 5.1, "band_gap_eV": 5.29, "gap_is_direct": false, "least_direct_gap_eV": 5.37, "density_g_per_cm3": 4.16, "volume_Å3_per_atom": 13.33, "magnetic_order": "none", "formation_energy_with_spin_orbit_eV_per_atom": -2.243, "band_gap_with_spin_orbit_eV": 4.76, "least_direct_gap_with_spin_orbit_eV": 4.82, "dimensions_of_bonding": 3, "is_polar": false, "nearest_neighbours_Å": {"P–O": 1.48, "Na–O": 2.27, "Pb–O": 2.46}, "neighbours": {"Na": "6 O at 2.27 to 2.77 Å [1 more O at 3.10 Å]", "Pb": "8 O at 2.46 to 2.88 Å [1 more O at 3.41 Å]", "P1, P2 and P3": "4 O at 1.48 to 1.62 Å", "O1, O4 and O9": "2 P at 1.58 to 1.62 Å (128 to 137° apart)", "O2": "1 P at 1.50 Å, 2 Na at 2.37 and 2.77 Å and 1 Pb at 2.63 Å", "O3, O5 and O6": "1 P at 1.48 to 1.49 Å, 1 Na at 2.27 to 2.37 Å and 1 Pb at 2.52 to 2.66 Å", "O7": "1 P at 1.50 Å, 1 Na at 2.48 Å and 2 Pb at 2.70 and 2.88 Å", "O8": "1 P at 1.50 Å and 2 Pb at 2.46 and 2.79 Å"}, "shortest_distances_of_other_pairs_Å": {"Na–Na": 3.27, "Na–Pb": 3.43}, "lowest_mixture_of_other_formulas": [{"formula": "Na2PbP4O12", "space_group": "P4/nbm", "share_of_atoms": 0.679, "formation_energy_eV_per_atom": -2.306, "structure_is_by_analogy": true}, {"formula": "PbP2O6", "space_group": "P2_1/c", "share_of_atoms": 0.321, "formation_energy_eV_per_atom": -2.188, "structure_is_from": "the Materials Project"}], "energy_above_that_mixture_meV_per_atom": -3}, "notes_on_the_results": {"notes": ["Through its 6 O, Na shares a face with 1 Pb, edges with 1 Na and 2 Pb, and corners with 6 P. Through its 8 O, Pb shares a face with 1 Na, edges with 2 Na, 2 Pb and 1 P, and corners with 6 P. Through its 4 O, P1 shares corners with 3 Na, 2 Pb and 2 P (P–O–P 135 to 137°). Through its 4 O, P2 shares corners with 2 Na, 2 Pb and 2 P (P–O–P 128 to 137°). Through its 4 O, P3 shares an edge with 1 Pb, and corners with 1 Na, 2 Pb and 2 P (P–O–P 128 to 135°).", "Learned potentials relaxed some other structures of this formula and put them higher, and DFT didn't calculate them, so one may still be lower. The nearest is in space group P2_12_12_1, and is estimated to lie about 25 meV per atom higher.", "The relaxed crystal is itself among the listed phases, one built by analogy with a form of NaSrP₃O₉.", "No moments survive from a start with parallel spins.", "The band gap is indirect, from the zone-boundary point k = (0.5, 0.5, 0.5) to the zone-boundary point k = (0, 0.5, 0.5). The least direct gap lies at the zone-boundary point k = (0, 0.5, 0.5). Here k is in the reciprocal axes of the conventional cell."]}, "run_times": {"relaxation_and_ground_state": ["The learned potential PET-MAD, first guess at the structure, which DFT may not use (28 atoms): 16 s on 4 vCPUs (AMD EPYC).", "r²SCAN single point, 2 runs (28 atoms): 6 s (36 k-points, spin-polarised) and 11 s (120 k-points) on 16 vCPUs (AMD EPYC).", "r²SCAN single point (28 atoms, 3×3×3 k-mesh): 9 s on 4 vCPUs (AMD EPYC).", "r²SCAN relaxation (28 atoms, 36 k-points, 8 steps): 45 s on 16 vCPUs (Intel Xeon).", "r²SCAN single point with band energies, 2 runs (28 atoms, 36 k-points): 12 s (bands at 106 k-points) and 20 s (bands at 46 k-points) on 16 vCPUs.", "r²SCAN+SOC single point with band energies, 2 runs (28 atoms, 3×3×3 k-mesh): 21 s (bands at 14 k-points) and 38 s (with a search for the band edges over many further k-points) on 16 vCPUs.", "Together these used 42 vCPU-minutes."]}}